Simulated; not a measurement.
{"material": "amorphous Hf₅₇W₃₈La₅ oxide", "nominal_atomic_percent": {"Hf": 16.99, "La": 1.49, "O": 70.19, "W": 11.33}, "how_its_cells_were_made": "The learned potential PET-MAD-S 1.6 cooled 6 melts of about 100 atoms (starting temperature 4300 to 4500 K) at 94 to 99 K/ps, with its pressure corrected to DFT's, to 45% of their starting temperature, and then to 300 K in a few ps. VASP, in r²SCAN+rVV10 without spin, then relaxed each glass's atoms and volume at 0 K. Springs kept the hot anions from pairing. So fast a quench leaves more disorder than a real glass has, and the composition may really crystallise or unmix.", "cells": 6, "density": {"method": "The volume that VASP's r²SCAN+rVV10 gave after the learned potential's quench.", "known_error": "It was 4% from the measured density (root mean square) in 45 oxide glasses and dense films.", "g_per_cm3": 7.52}, "thermal_conductivity": {"method": "Calculated by the harmonic theory of Allen and Feldman, in r²SCAN+rVV10 without spin, by our plane-wave PAW DFT code. That relaxed each cell's atoms again at its volume, to 0.003 eV/Å, and found its force constants by perturbation theory, at 500 eV and Γ. They were interpolated to 4×4×4 wavevectors, with the long-ranged forces of the Born charges. A mode's diffusivity sums its couplings to the others by the heat flux, and we gave that sum's delta function a Gaussian's standard deviation of 1.1 meV, which is four spacings of the lower half of the modes. The modes have Bose–Einstein statistics, and the structure is frozen at every temperature. Anharmonicity, the long free paths of sound waves, any electrons' heat and a film's interfaces are left out.", "known_error": "It usually reads low, and it failed its check on films. For about 55 bulk oxide glasses at room temperature, it gave a median 0.8 of the measured value, and 0.65 to 1.1 for eight in ten. About a quarter of those were measured as diffusivities, which we multiplied by our own heat capacities. For 19 oxide and nitride films the median was 0.8 too, but that range was 0.5 to 1.6, and it predicted the changes between one laboratory's films no better than assuming none. In–Zn and In–Ga–Zn oxides read 0.45 to 0.75, and no oxide of Hf or Zr could be checked. Other temperatures are nearly unchecked, and the cold values can be much lower still, as Si₃N₄'s was at 100 K.", "numerical_tests": "In tests on three to fourteen oxide cells each, other k-points, a higher cutoff or HSE06 moved the value at 300 K by under 2%. Twice the atoms moved Al₂O₃'s by 2%, and SiO₂'s by −1 ± 8%. VASP's force constants, with our own sum, agreed within 3% in two cells.", "cautions": ["Some of these results are doubtful; see the notes after them."], "at_300_k_w_per_m_k": 0.579, "its_standard_error_over_the_cells": 0.01, "by_cell_at_300_k_w_per_m_k": {"1": 0.589, "2": 0.589, "3": 0.559, "4": 0.623, "5": 0.547, "6": 0.569}, "thermal_diffusivity_at_300_k_mm2_per_s": 0.268, "by_temperature_w_per_m_k": {"100 K": 0.317, "150 K": 0.414, "200 K": 0.485, "250 K": 0.539, "300 K": 0.579, "400 K": 0.633, "500 K": 0.665, "600 K": 0.685}, "notes_on_the_results": {"cautions": ["In cell 4, some interpolated modes away from Γ are imaginary, and are left out."]}}, "minimum_thermal_conductivity": {"method": "Cahill and Pohl's formula, for comparison, with the speeds of sound from Voigt's averages of VASP's r²SCAN+rVV10 elastic constants. For those a learned potential proposed how the ions follow a strain.", "known_error": "For about 75 oxides and nitrides, the value at 300 K was a median 1.0 times the measured one, and 0.7 to 1.6 for eight in ten. Such cells' Young's moduli average about a fifth under the measured ones, so the speeds are probably a tenth low.", "longitudinal_and_transverse_speeds_km_per_s": [3.81, 2.05], "at_300_k_w_per_m_k": 0.7, "at_high_temperature_w_per_m_k": 0.75}, "thermodynamics": {"method": "Our harmonic sums over the same r²SCAN+rVV10 modes of our DFT code, at constant volume.", "known_error": "They weren't checked against measurements. They leave out anharmonicity, expansion, the glass transition and the configurational entropy.", "heat_capacity_j_per_g_k": {"100 K": 0.131, "150 K": 0.187, "200 K": 0.23, "250 K": 0.263, "300 K": 0.287, "400 K": 0.32, "500 K": 0.34, "600 K": 0.353}, "vibrational_entropy_at_300_k_j_per_k_and_mole_of_atoms": 21.2, "zero_point_energy_mev_per_atom": 70.5}, "vibrations": {"method": "Our sums over the same harmonic r²SCAN+rVV10 modes and Allen–Feldman diffusivities of our DFT code, with the cells pooled. A participation ratio is 1 where all atoms share a mode's energy equally.", "known_error": "They weren't checked against measurements. In four cells of various glasses, VASP's wavenumbers agreed within about 5 cm⁻¹ (root mean square). So small a cell describes the lowest band poorly, and overstates a localised mode's participation ratio.", "columns": ["per cent of the modes", "their mean diffusivity in mm²/s", "per cent of the conductivity at 300 K", "their mean participation ratio at Γ", "per cent of the infrared intensity at Γ, by the Born charges of every cell"], "by_wavenumber_per_cm": {"0 to 100": [12.5, 0.455, 28.3, 0.25, 0.9], "100 to 200": [19.1, 0.272, 25.0, 0.32, 4.3], "200 to 300": [14.8, 0.212, 14.1, 0.32, 8.5], "300 to 400": [13.9, 0.226, 12.6, 0.32, 17.6], "400 to 500": [11.6, 0.188, 7.6, 0.22, 14.4], "500 to 600": [6.9, 0.184, 3.7, 0.14, 12.4], "600 to 700": [6.0, 0.234, 3.3, 0.16, 13.2], "700 to 800": [5.5, 0.253, 2.6, 0.18, 16.2], "800 to 900": [5.0, 0.299, 2.2, 0.18, 9.1], "900 to 1000": [4.1, 0.114, 0.6, 0.09, 3.3], "1000 to 1100": [0.5, 0.009, 0.0, 0.03, 0.2]}}, "dielectric_response": {"method": "Perturbation theory in r²SCAN+rVV10 by our DFT code, on a shifted 2×2×2 mesh, with the ions' part from the harmonic modes at Γ. One soft mode can dominate that part in a cell, so these are medians over every cell.", "known_error": "These weren't themselves checked against measurements. In 356 oxide cells both constants were a median 2% above those of a method in VASP, whose static constant erred by about 25% against measured oxides. That one was 1.6 to 1.8 times too high for five of nine films with much La or Zr, and only 0.4 to 0.6 of the four highest measured constants, those of Nb₂O₅, SrTa₂O₆, LaLuO₃ and a bismuth borate.", "electronic_dielectric_constant": 3.99, "static_dielectric_constant": 14.9, "mean_born_charges_e": {"Hf": 5.11, "La": 4.61, "O": -2.22, "W": 5.39}}, "run_times": ["r²SCAN+rVV10 relaxation, perturbation theory with a field and Allen–Feldman sums in our DFT code, 6 runs (99 to 100 atoms): 683 to 1,023 s each on 16 vCPUs (AMD EPYC, Intel Xeon)."]}